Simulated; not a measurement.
{"defect": "a vacancy of Si", "place": "6.4 Å into the 4H-SiC from interface 2, the C face, (000-1), of 4H-SiC under nitrided SiO₂", "stack": "nitrided SiO₂ on the polar faces of 4H-SiC", "series": ["the Si vacancy in a stack of nitrided SiO₂ on the polar faces of 4H-SiC, by its depth at interface 2, the C face, (000-1), of 4H-SiC under nitrided SiO₂"], "model": "The clean cell has 283 atoms and is 11.1 × 11.1 Å in the plane. It repeats 15 Å of 4H-SiC and 12 Å of amorphous SiO₂, with no vacuum. In the plane the 4H-SiC has r²SCAN's lattice constant (a = 3.078 Å). The film is one small, fully bonded network of about 2.3 g/cm³, which stands in for the glass. It has five N atoms near interface 1, but its band edges and permittivity are taken as the pure oxide's. Interface 1 has six Si–O and five Si–N bonds to the film, with one C adatom on three Si. Interface 2 has three C–Si and three C–O bonds to the film, with eight threefold N atoms in place of C. The cell is one of 48 networks that were annealed by switching bonds under a model of springs, with three H atoms on chosen sorts of site. The learned potential PET-MAD relaxed the lowest, and r²SCAN chose among eight for a low energy, a clean gap, a small field in the channel and a usual density. The cell was aged until 47 anneals and pushes with PET-MAD proposed nothing that r²SCAN put 0.01 eV lower. r²SCAN then relaxed its atoms and its period. A real interface has many local structures, and this is only one.", "method": "Plane-wave PAW DFT in our DFT code, with waves that fade out about a cutoff of 510 eV and end at 561, the one k-point (¼, ¼, ¼) and 0.01 eV of Gaussian smearing. The meta-GGA r²SCAN and the screened hybrid HSE06 each relaxed all the atoms, at a fixed lattice. The learned potential PET-MAD, which knows no charge, relaxed 78 starts near this site and proposed 19 forms. Rough neutral single points, and then the relaxed states' orbitals, suggested which charges could be stable with the Fermi level between about -0.2 and 3.4 eV on HSE06's scale below. No charge past ±4 was tried, nor past ±2 in a cell that differs from the clean one only by an O atom or an added H. r²SCAN relaxed the likeliest forms, and some that were built by rule, with the charge +4, +2, +1, 0, −1, −2, −3 or −4. In each charge that it held, it also relaxed any new form among the lowest two that another learned potential found from those forms and 32 or more distortions. That search had two rounds, whose starts and forms are counted together, repeats included. The second had more and other distortions, and handed up to twice as many forms to r²SCAN. HSE06 relaxed the lowest of them and further starts, with the charge +2, +1, 0, −1, −2, −3 or −4. Each charge's lowest state was then solved again, in every functional, with a free spin and a search for lower electronic states. A charge counts only if it stays at the defect. Its periodic images are removed by this study's own solution of Komsa and Pasquarello's model, with a Gaussian charge and a fitted dipole between layers of calculated permittivity, lined up at the far atoms. As a check, HSE06 relaxed each state again in a cell of twice the area, without that search. A layer's band edges are calculated apart, in the same functional on a k-mesh, and lined up by the potential at its inner atoms. They are the bulk material's, and lack a thin layer's confinement, though a monolayer's are those of the lone sheet. A crystal's have r²SCAN's shift from spin–orbit coupling, which nothing else has, and a glass's lie in the tails of its bands. No energy has vibrations or temperature.", "known_errors": "Against 10 measured levels of dangling bonds at Si and SiC under SiO₂, HSE06 was 0.58 eV off on average (28% of the gap). That failed our check, as it did no better between like cases than predicting no change. On Si its +1/0 levels were on average 0.31 eV too low (28%), and its 0/−1 levels 0.13 eV too high (12%). On SiC those of a C adatom over a second-layer C, which may not be the measured centre, were 2.01 eV too high (62%). On the hollow site, which was tried afterwards, its +1/0 level was 0.43 eV too low (13%), and its 0/−1 level 0.92 eV too high (28%). Against 46 measured levels of main-group defects in bulk crystals, placed in the middle of such stacks' channels, HSE06 gave a value for 43, and was 0.13 eV off on average (7% of the gap). That missed our marks, but beat predicting no change between like cases. Against 24 measured levels of transition metals placed likewise, HSE06 was 0.18 eV off on average (13% of the gap). That passed our check. Against 9 measured levels in insulators, which are less surely assigned, HSE06 gave a value for 7, and was 0.54 eV off on average (8% of the insulator's calculated gap), mostly too low. That missed our marks, but beat predicting no change between like cases. Against 36 measured valence offsets at insulators, HSE06 was 0.73 eV off on average (36% of their size), mostly too low. That missed our marks, but beat predicting no change between like cases. HSE06's isotropic hyperfine couplings were a median of 22% from 9 measured ones. That missed our marks, but beat predicting no change between like cases. A 4×4 k-mesh moved r²SCAN's formation energies of seven defects by up to 0.03 eV (about 1%) in a stack on Si that is 12 Å wide, and a Si vacancy's by 0.18 eV (about 5%) in one of 11 Å. The search for forms had one round unless the method says two, and it can miss a lower one, above all in a glass. After one round, a harder search put some charge over 0.1 eV lower in r²SCAN in 18 of 70 random defects, by 0.55 eV on average (19% of those formation energies) and up to 1.3. After two, a third round did so in 8 of 50 others, by 0.47 eV on average (23% of those formation energies) and up to 1.0. A state with fewer than two unpaired electrons had our DFT code's light search for lower electronic states, and its standard one lowered none of 180 such states. In 139 defects, VASP's r²SCAN levels on the same structures differed by 0.02 eV on average (0.8% of the first layer's HSE06 gap).", "notes": ["In HSE06's charge +2, +1 and 0 a neighbouring C has moved into the vacant site and left its own, which makes another defect. So a level between such a charge and another joins two different defects.", "At a level outside the gap of 4H-SiC, one of the two charges would in time give its carrier to those bands. It stays at the defect here, since this thin cell's gap is wider or its own atoms hold it."], "conventions": "Edges, levels and orbitals count from each functional's own valence edge of 4H-SiC, where that layer comes nearest to the defect. A formation energy has the Fermi level there, and exchanges atoms with Si. A solid element has its r²SCAN structure, a dense k-mesh, and no spin unless it's Cr, Mn, Fe, Co or Ni. Atoms keep their numbers in the clean stack. The near atoms' places count from the defect's centre, with z across the layers. Each is at its periodic image nearest that, so a bond may cross the cell's edge. An IAO charge is an atom's charge in our DFT code's intrinsic atomic orbitals. A distortion includes any shift of whole layers against each other, which so small a cell can exaggerate.", "the_site_in_the_clean_stack_in_HSE06": {"atoms": [{"atom": "Si90", "bonds_angstrom": ["C 1.877", "C 1.883", "C 1.887", "C 1.892"], "bond_angles_degrees": [108.9, 109.2, 109.3, 109.5, 109.6, 110.2], "iao_charge": 1.07}], "distances_between_its_neighbours_angstrom": [3.06, 3.07, 3.07, 3.08, 3.09, 3.1]}, "band_edges_eV": {"HSE06": {"4H-SiC": {"valence": 0.0, "conduction": 3.13}, "amorphous SiO₂": {"valence": -2.35, "conduction": 5.13}}, "HISS": {"4H-SiC": {"valence": 0.0, "conduction": 3.67}, "amorphous SiO₂": {"valence": -2.69, "conduction": 5.85}}, "TASK": {"4H-SiC": {"valence": 0.0, "conduction": 2.96}, "amorphous SiO₂": {"valence": -2.18, "conduction": 6.31}}, "r²SCAN": {"4H-SiC": {"valence": 0.0, "conduction": 2.6}, "amorphous SiO₂": {"valence": -1.91, "conduction": 4.45}}, "G₀W₀ from HSE06, in the bulk crystal, on HSE06's scale, with no like correction to the defect's levels": {"known_error": "G₀W₀'s edges aren't shown to be better than the hybrids'. It has no vertex terms or vibrations, its gap of Si is 1.41 eV, or 26% over the 1.12 measured at room temperature, and a start from r²SCAN made seven crystals' gaps 6 to 15% narrower.", "4H-SiC": {"valence": -0.68, "conduction": 3.01}}}, "lowest held charges as the Fermi level rises through the gap of 4H-SiC": {"HSE06": ["+2", "+1", "−1", "−2", "−3"], "HISS": ["+2", "+1", "−1", "−2", "−3", "−4"], "TASK": ["+2", "+1", "−1", "−2", "−3", "−4"], "r²SCAN": ["+2", "+1", "−1", "−2", "−3"]}, "charge_transition_levels": [{"charges": "+2/+1", "eV": {"HSE06": 1.35, "HISS": 1.52, "TASK": 1.06, "r²SCAN": 0.95}, "against 4H-SiC": {"in the gap": ["HSE06", "HISS", "TASK", "r²SCAN"]}, "in_HSE06": {"both_charges_can_be_the_lowest": true, "mass_weighted_distortion_angstrom_root_u": 0.8, "from the edges of 4H-SiC, eV": {"over_valence": 1.35, "under_conduction": 1.79}, "from the edges of amorphous SiO₂, eV": {"over_valence": 3.69, "under_conduction": 3.78}, "at the fixed atoms of charge +2": {"vertical_level_eV": 1.74, "relaxation_energy_eV": 0.39}, "at the fixed atoms of charge +1": {"vertical_level_eV": 0.92, "relaxation_energy_eV": 0.43}, "eV in a cell of twice the area": 1.29}}, {"charges": "+1/0", "eV": {"HSE06": 2.03, "HISS": 2.3, "TASK": 1.87, "r²SCAN": 1.65}, "against 4H-SiC": {"in the gap": ["HSE06", "HISS", "TASK", "r²SCAN"]}, "in_HSE06": {"both_charges_can_be_the_lowest": true, "mass_weighted_distortion_angstrom_root_u": 10.8, "note": "The two charges differ in their bonds, so the distortion and any relaxation energy include that rebonding, which may have a barrier.", "from the edges of 4H-SiC, eV": {"over_valence": 2.03, "under_conduction": 1.1}, "from the edges of amorphous SiO₂, eV": {"over_valence": 4.38, "under_conduction": 3.09}, "at the fixed atoms of charge +1": {"vertical_level_eV": 2.64, "relaxation_energy_eV": 0.6}, "at the fixed atoms of charge 0": {"vertical_level_eV": 1.48, "relaxation_energy_eV": 0.55}, "eV in a cell of twice the area": 2.05}}, {"charges": "+1/−1", "eV": {"HSE06": 2.03, "HISS": 2.12, "TASK": 1.4, "r²SCAN": 1.41}, "against 4H-SiC": {"in the gap": ["HSE06", "HISS", "TASK", "r²SCAN"]}}, {"charges": "0/−1", "eV": {"HSE06": 2.03, "HISS": 1.95, "TASK": 0.92, "r²SCAN": 1.17}, "against 4H-SiC": {"in the gap": ["HSE06", "HISS", "TASK", "r²SCAN"]}, "in_HSE06": {"both_charges_can_be_the_lowest": true, "mass_weighted_distortion_angstrom_root_u": 9.4, "note": "The two charges differ in their bonds, so the distortion and any relaxation energy include that rebonding, which may have a barrier.", "from the edges of 4H-SiC, eV": {"over_valence": 2.03, "under_conduction": 1.1}, "from the edges of amorphous SiO₂, eV": {"over_valence": 4.38, "under_conduction": 3.09}, "at the fixed atoms of charge 0": {"vertical_level_eV": 2.94, "relaxation_energy_eV": 0.9}, "at the fixed atoms of charge −1": {"vertical_level_eV": 1.04, "relaxation_energy_eV": 0.99}, "eV in a cell of twice the area": 2.05}}, {"charges": "−1/−2", "eV": {"HSE06": 2.36, "HISS": 2.77, "TASK": 1.92, "r²SCAN": 1.96}, "against 4H-SiC": {"in the gap": ["HSE06", "HISS", "TASK", "r²SCAN"]}, "in_HSE06": {"both_charges_can_be_the_lowest": true, "mass_weighted_distortion_angstrom_root_u": 0.8, "from the edges of 4H-SiC, eV": {"over_valence": 2.36, "under_conduction": 0.78}, "from the edges of amorphous SiO₂, eV": {"over_valence": 4.7, "under_conduction": 2.77}, "at the fixed atoms of charge −1": {"vertical_level_eV": 2.67, "relaxation_energy_eV": 0.31}, "at the fixed atoms of charge −2": {"vertical_level_eV": 2.03, "relaxation_energy_eV": 0.32}, "eV in a cell of twice the area": 2.41}}, {"charges": "−2/−3", "eV": {"HSE06": 2.71, "HISS": 3.12, "TASK": 2.35, "r²SCAN": 2.35}, "against 4H-SiC": {"in the gap": ["HSE06", "HISS", "TASK", "r²SCAN"]}, "in_HSE06": {"both_charges_can_be_the_lowest": true, "mass_weighted_distortion_angstrom_root_u": 0.9, "from the edges of 4H-SiC, eV": {"over_valence": 2.71, "under_conduction": 0.43}, "from the edges of amorphous SiO₂, eV": {"over_valence": 5.05, "under_conduction": 2.42}, "at the fixed atoms of charge −2": {"vertical_level_eV": 3.06, "relaxation_energy_eV": 0.35}, "at the fixed atoms of charge −3": {"vertical_level_eV": 2.37, "relaxation_energy_eV": 0.34}, "eV in a cell of twice the area": 2.78}}, {"charges": "−3/−4", "eV": {"HSE06": 3.16, "HISS": 3.62, "TASK": 2.84, "r²SCAN": 2.8}, "against 4H-SiC": {"over the conduction edge": ["HSE06", "r²SCAN"], "in the gap": ["HISS", "TASK"]}, "in_HSE06": {"both_charges_can_be_the_lowest": true, "mass_weighted_distortion_angstrom_root_u": 0.9, "from the edges of 4H-SiC, eV": {"over_valence": 3.16, "under_conduction": -0.03}, "from the edges of amorphous SiO₂, eV": {"over_valence": 5.51, "under_conduction": 1.97}, "at the fixed atoms of charge −3": {"vertical_level_eV": 3.59, "relaxation_energy_eV": 0.42}, "at the fixed atoms of charge −4": {"vertical_level_eV": 2.8, "relaxation_energy_eV": 0.36}, "eV in a cell of twice the area": 3.17}}], "U = E(q+1) + E(q−1) − 2E(q), in eV, by q": {"+1": {"HSE06": 0.69, "HISS": 0.78, "TASK": 0.82, "r²SCAN": 0.7}, "0": {"HSE06": 0.0, "HISS": -0.35, "TASK": -0.95, "r²SCAN": -0.48}, "−1": {"HSE06": 0.32, "HISS": 0.82, "TASK": 0.99, "r²SCAN": 0.79}, "−2": {"HSE06": 0.35, "HISS": 0.35, "TASK": 0.44, "r²SCAN": 0.39}, "−3": {"HSE06": 0.45, "HISS": 0.5, "TASK": 0.49, "r²SCAN": 0.45}}, "charge_states": [{"charge": "+2", "formation_energy_eV": {"HSE06": 4.09, "HISS": 4.25, "r²SCAN": 4.79}, "in_HSE06": {"net_spin_moment_mu_B": 0, "atoms": [{"atom": "C74", "bonds_angstrom": {"C105": 1.513, "Si78": 1.966, "Si88": 1.972, "Si59": 1.981}, "bond_angles_degrees": [101.4, 102.7, 103.2, 103.6, 121.3, 121.7], "iao_charge": -0.73, "iao_charge_in_the_clean_stack": -1.07}, {"atom": "C67", "bonds_angstrom": {"C105": 1.52, "Si76": 1.968, "Si81": 1.97, "Si52": 1.995}, "bond_angles_degrees": [101.8, 102.0, 103.6, 104.3, 121.3, 121.3], "iao_charge": -0.73, "iao_charge_in_the_clean_stack": -1.06}, {"atom": "C75", "bonds_angstrom": {"C105": 1.52, "Si84": 1.961, "Si89": 1.973, "Si60": 2.004}, "bond_angles_degrees": [102.2, 102.7, 104.1, 104.7, 120.3, 120.7], "iao_charge": -0.73, "iao_charge_in_the_clean_stack": -1.06}, {"atom": "C105", "bonds_angstrom": {"C74": 1.513, "C67": 1.52, "C75": 1.52}, "bond_angles_degrees": [118.9, 119.2, 119.4], "iao_charge": 0.19, "iao_charge_in_the_clean_stack": -1.05}, {"atom": "Si106", "bonds_angstrom": {"C121": 1.857, "C91": 1.866, "C99": 1.871}, "bond_angles_degrees": [108.9, 113.5, 113.6], "iao_charge": 0.87, "iao_charge_in_the_clean_stack": 1.05}, {"atom": "Si109", "bonds_angstrom": {"C124": 1.86, "C93": 1.871, "C96": 1.875}, "bond_angles_degrees": [108.1, 113.1, 113.7], "iao_charge": 0.85, "iao_charge_in_the_clean_stack": 1.05}, {"atom": "Si120", "bonds_angstrom": {"C135": 1.848, "C104": 1.866, "C103": 1.871}, "bond_angles_degrees": [108.4, 112.9, 113.0], "iao_charge": 0.86, "iao_charge_in_the_clean_stack": 1.05}], "distances_across_the_defect_angstrom": {"C74–C105": 1.51, "C67–C105": 1.52, "C75–C105": 1.52, "C74–C75": 2.61, "C74–C67": 2.62, "C67–C75": 2.62}, "new_bonds_angstrom": {"C67–C105": 1.52, "C74–C105": 1.51, "C75–C105": 1.52}, "broken_bonds_angstrom": {"C105–Si106": 3.56, "C105–Si109": 3.58, "C105–Si120": 3.56}, "largest_move_of_a_host_atom_angstrom": {"within 5 Å": 2.37, "beyond": 0.08}, "localised_orbitals": [{"eV": 1.71, "spin": "both", "filling": 0.0, "share_on_the_near_atoms": 0.76, "largest_shares": {"C105": 0.36}}, {"eV": 2.2, "spin": "both", "filling": 0.0, "share_on_the_near_atoms": 0.5, "largest_shares": {"Si120": 0.2, "Si106": 0.2, "Si109": 0.07, "C103": 0.04}}, {"eV": 2.31, "spin": "both", "filling": 0.0, "share_on_the_near_atoms": 0.49, "largest_shares": {"Si109": 0.23, "Si120": 0.11, "Si106": 0.11, "C99": 0.04}}], "included_correction_for_periodic_images_eV": 0.28, "near_atoms_angstrom": {"C105": [-0.01, 0.0, -0.48], "C74": [-0.38, -1.46, -0.6], "C67": [1.45, 0.42, -0.62], "C75": [-1.1, 1.05, -0.64], "Si78": [0.86, -2.87, -0.01], "Si84": [-0.8, 2.89, -0.03], "Si81": [2.91, -0.75, 0.0], "Si76": [2.07, 2.19, -0.03], "Si89": [-2.94, 0.69, -0.02], "Si88": [-2.13, -2.14, -0.01], "Si59": [-0.43, -1.69, -2.56], "Si52": [1.67, 0.48, -2.6], "Si60": [-1.26, 1.21, -2.63], "Si120": [-1.73, -0.49, 2.6], "Si106": [0.45, 1.75, 2.59], "Si109": [1.28, -1.24, 2.62], "C45": [0.01, -0.02, -3.27], "C99": [-0.84, 2.88, 1.85], "C93": [0.82, -2.9, 1.87], "C91": [2.11, 2.16, 1.86], "C104": [-2.94, 0.73, 1.88], "C96": [2.93, -0.72, 1.9], "C103": [-2.1, -2.19, 1.89], "C135": [-1.7, -0.48, 4.44], "C121": [0.44, 1.73, 4.45], "C124": [1.25, -1.24, 4.48]}}, "change of HSE06's formation energy in a cell of twice the area, eV": -0.02, "higher_forms_without_the_electronic_search": {"HSE06": [{"eV_higher": 0.13, "net_spin_moment_mu_B": 0, "new_bonds_angstrom": {"Si60–C67": 1.99, "C67–C75": 1.52, "C67–Si84": 1.96, "C67–Si89": 1.97, "C74–C75": 1.52, "C75–C105": 1.52}, "broken_bonds_angstrom": {"Si52–C67": 3.6, "Si60–C75": 3.09, "C67–Si76": 3.59, "C67–Si81": 4.57, "C75–Si84": 3.04, "C75–Si89": 2.71}}], "r²SCAN": [{"eV_higher": 0.08, "net_spin_moment_mu_B": 0, "new_bonds_angstrom": {"C67–C75": 1.53, "C74–C75": 1.52, "C75–C105": 1.53}, "broken_bonds_angstrom": {"Si60–C75": 3.64, "C75–Si84": 3.52, "C75–Si89": 3.55}}, {"eV_higher": 0.16, "net_spin_moment_mu_B": 0, "new_bonds_angstrom": {"C67–C74": 1.52, "C67–C75": 1.53, "C67–C105": 1.53}, "broken_bonds_angstrom": {"Si52–C67": 3.58, "C67–Si76": 3.53, "C67–Si81": 3.53}}, {"eV_higher": 0.21, "net_spin_moment_mu_B": 0, "new_bonds_angstrom": {"C67–C74": 1.53, "C74–C75": 1.53, "C74–C105": 1.53}, "broken_bonds_angstrom": {"Si59–C74": 3.52, "C74–Si78": 3.51, "C74–Si88": 3.54}}]}}, {"charge": "+1", "formation_energy_eV": {"HSE06": 5.43, "HISS": 5.76, "r²SCAN": 5.74}, "in_HSE06": {"net_spin_moment_mu_B": 1, "atoms": [{"atom": "C74", "bonds_angstrom": {"C105": 1.568, "Si59": 1.924, "Si78": 1.935, "Si88": 1.939}, "bond_angles_degrees": [103.1, 104.6, 104.9, 105.1, 118.7, 118.9], "iao_charge": -0.75, "iao_charge_in_the_clean_stack": -1.07}, {"atom": "C67", "bonds_angstrom": {"C105": 1.572, "Si76": 1.935, "Si52": 1.938, "Si81": 1.938}, "bond_angles_degrees": [102.2, 105.1, 105.5, 105.7, 118.4, 118.7], "iao_charge": -0.75, "iao_charge_in_the_clean_stack": -1.06}, {"atom": "C75", "bonds_angstrom": {"C105": 1.568, "Si84": 1.932, "Si89": 1.942, "Si60": 1.946}, "bond_angles_degrees": [102.5, 105.6, 106.0, 106.3, 117.3, 118.0], "iao_charge": -0.75, "iao_charge_in_the_clean_stack": -1.06}, {"atom": "C105", "bonds_angstrom": {"C75": 1.568, "C74": 1.568, "C67": 1.572}, "bond_angles_degrees": [116.9, 117.1, 117.7], "iao_charge": -0.04, "iao_charge_in_the_clean_stack": -1.05}, {"atom": "Si106", "bonds_angstrom": {"C121": 1.866, "C91": 1.869, "C99": 1.875}, "bond_angles_degrees": [108.4, 112.8, 112.8], "iao_charge": 0.87, "iao_charge_in_the_clean_stack": 1.05}, {"atom": "Si109", "bonds_angstrom": {"C124": 1.869, "C93": 1.876, "C96": 1.88}, "bond_angles_degrees": [107.5, 112.4, 112.9], "iao_charge": 0.85, "iao_charge_in_the_clean_stack": 1.05}, {"atom": "Si120", "bonds_angstrom": {"C135": 1.856, "C104": 1.871, "C103": 1.875}, "bond_angles_degrees": [107.9, 112.2, 112.3], "iao_charge": 0.87, "iao_charge_in_the_clean_stack": 1.05}], "distances_across_the_defect_angstrom": {"C75–C105": 1.57, "C74–C105": 1.57, "C67–C105": 1.57, "C74–C75": 2.67, "C74–C67": 2.68, "C67–C75": 2.69}, "new_bonds_angstrom": {"C67–C105": 1.57, "C74–C105": 1.57, "C75–C105": 1.57}, "broken_bonds_angstrom": {"C105–Si106": 3.45, "C105–Si109": 3.48, "C105–Si120": 3.46}, "largest_move_of_a_host_atom_angstrom": {"within 5 Å": 2.27, "beyond": 0.06}, "hirshfeld_spins": {"C105": 0.51}, "hyperfine_couplings_MHz": [{"atom": "C105", "isotope": "C-13", "isotropic": 159.9, "principal_values": [93.5, 93.5, 292.7]}, {"atom": "Si60", "isotope": "Si-29", "isotropic": -69.8, "principal_values": [-82.3, -63.7, -63.2]}, {"atom": "Si52", "isotope": "Si-29", "isotropic": -66.5, "principal_values": [-78.7, -60.7, -60.1]}, {"atom": "C67", "isotope": "C-13", "isotropic": -15.0, "principal_values": [-17.8, -15.9, -11.2]}], "localised_orbitals": [{"eV": 0.99, "spin": "up", "filling": 1.0, "share_on_the_near_atoms": 0.76, "largest_shares": {"C105": 0.37, "C74": 0.06, "C67": 0.06, "C75": 0.06}}, {"eV": 2.48, "spin": "up", "filling": 0.0, "share_on_the_near_atoms": 0.51, "largest_shares": {"Si120": 0.2, "Si106": 0.19, "Si109": 0.07, "C103": 0.04}}, {"eV": 2.5, "spin": "down", "filling": 0.0, "share_on_the_near_atoms": 0.5, "largest_shares": {"Si120": 0.2, "Si106": 0.19, "Si109": 0.07, "C103": 0.04}}, {"eV": 2.59, "spin": "up", "filling": 0.0, "share_on_the_near_atoms": 0.49, "largest_shares": {"Si109": 0.22, "Si106": 0.12, "Si120": 0.12, "C99": 0.04}}], "included_correction_for_periodic_images_eV": 0.05, "near_atoms_angstrom": {"C105": [-0.01, 0.01, -0.37], "C74": [-0.38, -1.49, -0.62], "C67": [1.48, 0.43, -0.64], "C75": [-1.12, 1.08, -0.66], "Si78": [0.84, -2.86, -0.01], "Si84": [-0.81, 2.87, -0.03], "Si81": [2.9, -0.73, 0.0], "Si76": [2.07, 2.17, -0.03], "Si88": [-2.1, -2.14, -0.01], "Si89": [-2.92, 0.71, -0.02], "Si59": [-0.43, -1.69, -2.53], "Si52": [1.67, 0.48, -2.56], "Si60": [-1.26, 1.22, -2.6], "Si120": [-1.7, -0.49, 2.6], "Si106": [0.44, 1.72, 2.59], "Si109": [1.27, -1.23, 2.62], "C45": [0.01, -0.02, -3.26], "C99": [-0.84, 2.88, 1.86], "C93": [0.82, -2.89, 1.87], "C91": [2.11, 2.16, 1.87], "C104": [-2.93, 0.73, 1.89], "C96": [2.93, -0.72, 1.91], "C103": [-2.1, -2.18, 1.9], "C135": [-1.69, -0.48, 4.45], "C121": [0.45, 1.73, 4.46], "C124": [1.26, -1.24, 4.48]}}, "change of HSE06's formation energy in a cell of twice the area, eV": -0.08, "higher_forms_without_the_electronic_search": {"HSE06": [{"eV_higher": 0.07, "net_spin_moment_mu_B": 1, "new_bonds_angstrom": {"Si60–C67": 1.95, "C67–C75": 1.58, "C67–Si84": 1.93, "C67–Si89": 1.92, "C74–C75": 1.56, "C75–C105": 1.57}, "broken_bonds_angstrom": {"Si52–C67": 3.61, "Si60–C75": 3.08, "C67–Si76": 3.61, "C67–Si81": 4.62, "C75–Si84": 3.02, "C75–Si89": 2.71}}], "r²SCAN": [{"eV_higher": 0.06, "net_spin_moment_mu_B": 1, "new_bonds_angstrom": {"C67–C75": 1.58, "C74–C75": 1.57, "C75–C105": 1.57}, "broken_bonds_angstrom": {"Si60–C75": 3.6, "C75–Si84": 3.49, "C75–Si89": 3.53}}, {"eV_higher": 0.12, "net_spin_moment_mu_B": 1, "new_bonds_angstrom": {"Si60–C67": 1.96, "C67–C75": 1.59, "C67–Si84": 1.93, "C67–Si89": 1.92, "C74–C75": 1.57, "C75–C105": 1.58}, "broken_bonds_angstrom": {"Si52–C67": 3.62, "Si60–C75": 3.09, "C67–Si76": 3.61, "C67–Si81": 4.62, "C75–Si84": 3.03, "C75–Si89": 2.72}}, {"eV_higher": 0.16, "net_spin_moment_mu_B": 1, "new_bonds_angstrom": {"C67–C74": 1.58, "C74–C75": 1.59, "C74–C105": 1.58}, "broken_bonds_angstrom": {"Si59–C74": 3.48, "C74–Si78": 3.49, "C74–Si88": 3.51}}]}}, {"charge": "0", "formation_energy_eV": {"HSE06": 7.47, "HISS": 8.06, "r²SCAN": 7.39}, "in_HSE06": {"net_spin_moment_mu_B": 2, "atoms": [{"atom": "C74", "bonds_angstrom": {"C75": 1.563, "Si78": 1.916, "Si88": 1.929, "Si59": 1.931}, "bond_angles_degrees": [102.4, 102.7, 105.4, 106.0, 119.2, 119.8], "iao_charge": -0.75, "iao_charge_in_the_clean_stack": -1.07}, {"atom": "C67", "bonds_angstrom": {"C75": 1.569, "Si81": 1.913, "Si76": 1.924, "Si52": 1.949}, "bond_angles_degrees": [102.3, 102.4, 105.7, 106.6, 118.3, 120.3], "iao_charge": -0.75, "iao_charge_in_the_clean_stack": -1.06}, {"atom": "C75", "bonds_angstrom": {"C74": 1.563, "C67": 1.569, "C105": 1.573}, "bond_angles_degrees": [117.6, 118.9, 119.8], "iao_charge": -0.04, "iao_charge_in_the_clean_stack": -1.06}, {"atom": "C105", "bonds_angstrom": {"C75": 1.573, "Si109": 1.913, "Si106": 1.932, "Si120": 1.934}, "bond_angles_degrees": [102.6, 102.8, 105.5, 105.9, 119.1, 119.6], "iao_charge": -0.74, "iao_charge_in_the_clean_stack": -1.05}, {"atom": "Si60", "bonds_angstrom": {"C39": 1.88, "C44": 1.885, "C45": 1.895}, "bond_angles_degrees": [109.5, 110.9, 112.1], "iao_charge": 0.66, "iao_charge_in_the_clean_stack": 1.03}, {"atom": "Si84", "bonds_angstrom": {"C99": 1.885, "C70": 1.885, "C61": 1.942}, "bond_angles_degrees": [103.0, 105.2, 110.5], "iao_charge": 0.79, "iao_charge_in_the_clean_stack": 1.07}, {"atom": "Si89", "bonds_angstrom": {"C64": 1.878, "C104": 1.884, "C72": 1.929}, "bond_angles_degrees": [104.9, 105.6, 112.7], "iao_charge": 0.78, "iao_charge_in_the_clean_stack": 1.06}], "distances_across_the_defect_angstrom": {"C74–C75": 1.56, "C67–C75": 1.57, "C75–C105": 1.57, "C74–C67": 2.68, "C74–C105": 2.7, "C67–C105": 2.72}, "new_bonds_angstrom": {"C67–C75": 1.57, "C74–C75": 1.56, "C75–C105": 1.57}, "broken_bonds_angstrom": {"Si60–C75": 3.59, "C75–Si84": 3.41, "C75–Si89": 3.47}, "largest_move_of_a_host_atom_angstrom": {"within 5 Å": 2.35, "beyond": 0.06}, "hirshfeld_spins": {"C75": 0.48, "Si60": 0.34, "Si89": 0.13, "Si84": 0.09}, "hyperfine_couplings_MHz": [{"atom": "Si60", "isotope": "Si-29", "isotropic": -203.8, "principal_values": [-255.4, -178.1, -177.8]}, {"atom": "C75", "isotope": "C-13", "isotropic": 62.6, "principal_values": [30.6, 30.8, 126.5]}, {"atom": "Si89", "isotope": "Si-29", "isotropic": -60.2, "principal_values": [-75.0, -53.5, -52.2]}, {"atom": "C105", "isotope": "C-13", "isotropic": -10.9, "principal_values": [-12.7, -11.4, -8.6]}], "localised_orbitals": [{"eV": 1.32, "spin": "up", "filling": 1.0, "share_on_the_near_atoms": 0.77, "largest_shares": {"C75": 0.34, "C74": 0.06, "C67": 0.06, "C105": 0.06}}, {"eV": 1.63, "spin": "up", "filling": 1.0, "share_on_the_near_atoms": 0.58, "largest_shares": {"Si60": 0.25, "Si89": 0.12, "Si84": 0.09, "C45": 0.04}}, {"eV": 2.87, "spin": "down", "filling": 0.0, "share_on_the_near_atoms": 0.5, "largest_shares": {"Si60": 0.24, "Si89": 0.09, "Si84": 0.07, "C39": 0.04}}, {"eV": 3.3, "spin": "down", "filling": 0.0, "share_on_the_near_atoms": 0.69, "largest_shares": {"C75": 0.29}}], "included_correction_for_periodic_images_eV": 0.0, "near_atoms_angstrom": {"C75": [0.31, -0.3, 0.18], "C74": [-0.32, -1.56, -0.51], "C67": [1.55, 0.36, -0.52], "C105": [0.06, -0.06, 1.71], "Si76": [2.06, 2.14, 0.01], "Si59": [-0.41, -1.66, -2.43], "Si88": [-2.08, -2.13, 0.03], "Si52": [1.65, 0.46, -2.46], "Si84": [-1.02, 2.83, -0.02], "Si106": [0.44, 1.68, 2.46], "Si120": [-1.67, -0.49, 2.47], "Si89": [-2.94, 0.9, 0.04], "Si78": [0.88, -2.96, 0.02], "Si81": [2.99, -0.77, 0.04], "Si109": [1.3, -1.27, 2.53], "C45": [-0.01, 0.0, -3.19], "Si60": [-1.29, 1.28, -2.63], "C61": [0.75, 3.36, -0.62], "C72": [-3.35, -0.87, -0.62], "C99": [-0.87, 2.9, 1.86], "C104": [-2.98, 0.74, 1.91], "C44": [-3.01, 0.8, -3.23], "C39": [-0.88, 3.01, -3.22], "C70": [-2.17, 4.19, -0.63], "C64": [-4.3, 2.01, -0.63]}}, "change of HSE06's formation energy in a cell of twice the area, eV": -0.06, "higher_forms_without_the_electronic_search": {"HSE06": [{"eV_higher": 0.11, "net_spin_moment_mu_B": 2, "new_bonds_angstrom": {"C67–C105": 1.57, "C74–C105": 1.57, "C75–C105": 1.57}, "broken_bonds_angstrom": {"C105–Si106": 3.44, "C105–Si109": 3.33, "C105–Si120": 3.43}}], "r²SCAN": [{"eV_higher": 0.06, "net_spin_moment_mu_B": 2, "new_bonds_angstrom": {"C67–C105": 1.58, "C74–C105": 1.58, "C75–C105": 1.57}, "broken_bonds_angstrom": {"C105–Si106": 3.44, "C105–Si109": 3.34, "C105–Si120": 3.43}}, {"eV_higher": 0.11, "net_spin_moment_mu_B": 2, "new_bonds_angstrom": {"C67–C74": 1.57, "C67–C75": 1.58, "C67–C105": 1.59}, "broken_bonds_angstrom": {"Si52–C67": 3.53, "C67–Si76": 3.41, "C67–Si81": 3.41}}, {"eV_higher": 0.35, "net_spin_moment_mu_B": 2}, {"eV_higher": 0.4, "net_spin_moment_mu_B": 0, "new_bonds_angstrom": {"C67–C75": 1.58, "C74–C75": 1.56, "C75–C105": 1.55}, "broken_bonds_angstrom": {"Si60–C75": 3.6, "C75–Si84": 3.38, "C75–Si89": 3.47}}, {"eV_higher": 0.48, "net_spin_moment_mu_B": 0, "new_bonds_angstrom": {"C67–C105": 1.64, "C74–C105": 1.56, "C75–C105": 1.57}, "broken_bonds_angstrom": {"C105–Si106": 3.38, "C105–Si109": 3.37, "C105–Si120": 3.24}}, {"eV_higher": 0.63, "net_spin_moment_mu_B": 4}, {"eV_higher": 1.42, "net_spin_moment_mu_B": 0}]}}, {"charge": "−1", "formation_energy_eV": {"HSE06": 9.5, "HISS": 10.01, "r²SCAN": 8.56}, "in_HSE06": {"net_spin_moment_mu_B": 3, "atoms": [{"atom": "C74", "bonds_angstrom": {"Si78": 1.831, "Si88": 1.832, "Si59": 1.832}, "bond_angles_degrees": [113.3, 113.5, 114.4], "iao_charge": -0.92, "iao_charge_in_the_clean_stack": -1.07}, {"atom": "C67", "bonds_angstrom": {"Si76": 1.832, "Si81": 1.833, "Si52": 1.84}, "bond_angles_degrees": [113.6, 113.6, 115.2], "iao_charge": -0.91, "iao_charge_in_the_clean_stack": -1.06}, {"atom": "C75", "bonds_angstrom": {"Si84": 1.833, "Si89": 1.837, "Si60": 1.844}, "bond_angles_degrees": [113.4, 114.4, 115.4], "iao_charge": -0.91, "iao_charge_in_the_clean_stack": -1.06}, {"atom": "C105", "bonds_angstrom": {"Si120": 1.832, "Si109": 1.832, "Si106": 1.833}, "bond_angles_degrees": [113.9, 114.2, 114.2], "iao_charge": -0.93, "iao_charge_in_the_clean_stack": -1.05}], "distances_across_the_defect_angstrom": {"C74–C67": 3.31, "C74–C105": 3.33, "C74–C75": 3.33, "C67–C105": 3.36, "C67–C75": 3.36, "C75–C105": 3.4}, "largest_move_of_a_host_atom_angstrom": {"within 5 Å": 0.18, "beyond": 0.03}, "hirshfeld_spins": {"C75": 0.49, "C67": 0.49, "C74": 0.48, "C105": 0.47}, "hyperfine_couplings_MHz": [{"atom": "C105", "isotope": "C-13", "isotropic": 47.7, "principal_values": [30.8, 30.8, 81.6]}, {"atom": "C74", "isotope": "C-13", "isotropic": 46.1, "principal_values": [28.8, 29.0, 80.7]}, {"atom": "C67", "isotope": "C-13", "isotropic": 44.1, "principal_values": [26.3, 26.5, 79.6]}, {"atom": "C75", "isotope": "C-13", "isotropic": 42.4, "principal_values": [24.4, 24.7, 78.2]}], "localised_orbitals": [{"eV": 0.35, "spin": "up", "filling": 1.0, "share_on_the_near_atoms": 0.64, "largest_shares": {"C67": 0.22, "C74": 0.17, "C75": 0.1, "C45": 0.04}}, {"eV": 0.42, "spin": "up", "filling": 1.0, "share_on_the_near_atoms": 0.61, "largest_shares": {"C105": 0.35, "C74": 0.07, "C75": 0.06}}, {"eV": 0.52, "spin": "up", "filling": 1.0, "share_on_the_near_atoms": 0.62, "largest_shares": {"C75": 0.19, "C74": 0.15, "C67": 0.13, "C64": 0.04}}, {"eV": 0.81, "spin": "down", "filling": 1.0, "share_on_the_near_atoms": 0.71, "largest_shares": {"C105": 0.15, "C74": 0.15, "C67": 0.13, "C75": 0.13}}, {"eV": 2.63, "spin": "down", "filling": 0.0, "share_on_the_near_atoms": 0.72, "largest_shares": {"C105": 0.36, "C74": 0.08, "C67": 0.07}}, {"eV": 2.68, "spin": "down", "filling": 0.0, "share_on_the_near_atoms": 0.77, "largest_shares": {"C75": 0.19, "C67": 0.19, "C74": 0.18, "C105": 0.03}}, {"eV": 2.8, "spin": "down", "filling": 0.0, "share_on_the_near_atoms": 0.75, "largest_shares": {"C75": 0.21, "C67": 0.18, "C74": 0.17}}], "included_correction_for_periodic_images_eV": 0.08, "near_atoms_angstrom": {"C74": [-0.46, -1.85, -0.65], "C67": [1.85, 0.51, -0.69], "C75": [-1.41, 1.33, -0.72], "C105": [0.0, 0.0, 2.07], "Si59": [-0.43, -1.71, -2.48], "Si76": [2.12, 2.19, 0.0], "Si84": [-0.85, 2.93, -0.01], "Si88": [-2.13, -2.19, 0.02], "Si78": [0.86, -2.94, 0.01], "Si81": [2.97, -0.75, 0.02], "Si89": [-2.98, 0.73, 0.0], "Si52": [1.7, 0.48, -2.52], "Si106": [0.44, 1.72, 2.51], "Si120": [-1.71, -0.49, 2.52], "Si109": [1.27, -1.24, 2.54], "Si60": [-1.28, 1.23, -2.55], "C45": [0.01, -0.02, -3.19]}}, "change of HSE06's formation energy in a cell of twice the area, eV": -0.04, "higher_forms_without_the_electronic_search": {"HSE06": [{"eV_higher": 0.18, "net_spin_moment_mu_B": 1}], "r²SCAN": [{"eV_higher": 0.16, "net_spin_moment_mu_B": 1}, {"eV_higher": 1.01, "net_spin_moment_mu_B": 1, "new_bonds_angstrom": {"C67–C75": 1.58, "C74–C75": 1.57, "C75–C105": 1.58, "Si84–Si89": 2.55}, "broken_bonds_angstrom": {"Si60–C75": 3.54, "C75–Si84": 3.27, "C75–Si89": 3.47}}, {"eV_higher": 1.13, "net_spin_moment_mu_B": 1, "new_bonds_angstrom": {"C67–C105": 1.58, "C74–C105": 1.58, "C75–C105": 1.57, "Si106–Si109": 2.58, "Si109–Si120": 2.57}, "broken_bonds_angstrom": {"C105–Si106": 3.43, "C105–Si109": 3.21, "C105–Si120": 3.41}}, {"eV_higher": 1.55, "net_spin_moment_mu_B": 3, "new_bonds_angstrom": {"C67–C75": 1.58, "C74–C75": 1.57, "C75–C105": 1.58}, "broken_bonds_angstrom": {"Si60–C75": 3.48, "C75–Si84": 3.38, "C75–Si89": 3.41}}, {"eV_higher": 1.65, "net_spin_moment_mu_B": 3, "new_bonds_angstrom": {"C67–C74": 1.57, "C67–C75": 1.58, "C67–C105": 1.59}, "broken_bonds_angstrom": {"Si52–C67": 3.43, "C67–Si76": 3.38, "C67–Si81": 3.39}}]}}, {"charge": "−2", "formation_energy_eV": {"HSE06": 11.85, "HISS": 12.78, "r²SCAN": 10.52}, "in_HSE06": {"net_spin_moment_mu_B": 2, "atoms": [{"atom": "C74", "bonds_angstrom": {"Si59": 1.783, "Si78": 1.799, "Si88": 1.799}, "bond_angles_degrees": [113.1, 113.6, 113.7], "iao_charge": -1.12, "iao_charge_in_the_clean_stack": -1.07}, {"atom": "C67", "bonds_angstrom": {"Si81": 1.834, "Si76": 1.834, "Si52": 1.837}, "bond_angles_degrees": [113.9, 115.0, 116.1], "iao_charge": -0.86, "iao_charge_in_the_clean_stack": -1.06}, {"atom": "C75", "bonds_angstrom": {"Si84": 1.836, "Si89": 1.838, "Si60": 1.84}, "bond_angles_degrees": [113.6, 115.6, 116.3], "iao_charge": -0.87, "iao_charge_in_the_clean_stack": -1.06}, {"atom": "C105", "bonds_angstrom": {"Si106": 1.782, "Si109": 1.792, "Si120": 1.794}, "bond_angles_degrees": [112.6, 113.9, 114.1], "iao_charge": -1.17, "iao_charge_in_the_clean_stack": -1.05}], "distances_across_the_defect_angstrom": {"C74–C67": 3.33, "C74–C75": 3.34, "C74–C105": 3.34, "C67–C105": 3.37, "C75–C105": 3.41, "C67–C75": 3.41}, "largest_move_of_a_host_atom_angstrom": {"within 5 Å": 0.21, "beyond": 0.06}, "hirshfeld_spins": {"C67": 0.54, "C75": 0.53, "C74": 0.16}, "hyperfine_couplings_MHz": [{"atom": "C67", "isotope": "C-13", "isotropic": 62.6, "principal_values": [33.0, 33.6, 121.4]}, {"atom": "C75", "isotope": "C-13", "isotropic": 60.0, "principal_values": [30.5, 31.1, 118.5]}, {"atom": "C74", "isotope": "C-13", "isotropic": 28.2, "principal_values": [19.3, 20.0, 45.3]}, {"atom": "Si52", "isotope": "Si-29", "isotropic": 16.6, "principal_values": [15.6, 16.6, 17.7]}], "localised_orbitals": [{"eV": 0.97, "spin": "down", "filling": 1.0, "share_on_the_near_atoms": 0.68, "largest_shares": {"C105": 0.21, "C74": 0.17, "C75": 0.08, "C67": 0.08}}, {"eV": 1.33, "spin": "up", "filling": 1.0, "share_on_the_near_atoms": 0.72, "largest_shares": {"C74": 0.31, "C105": 0.13, "C75": 0.07, "C67": 0.06}}, {"eV": 1.77, "spin": "up", "filling": 1.0, "share_on_the_near_atoms": 0.72, "largest_shares": {"C105": 0.38, "C74": 0.19}}, {"eV": 2.14, "spin": "down", "filling": 1.0, "share_on_the_near_atoms": 0.73, "largest_shares": {"C105": 0.29, "C74": 0.26}}, {"eV": 2.93, "spin": "down", "filling": 0.0, "share_on_the_near_atoms": 0.75, "largest_shares": {"C67": 0.2, "C75": 0.2, "C74": 0.13, "C105": 0.05}}, {"eV": 3.22, "spin": "down", "filling": 0.0, "share_on_the_near_atoms": 0.74, "largest_shares": {"C67": 0.28, "C75": 0.27}}], "included_correction_for_periodic_images_eV": 0.29, "near_atoms_angstrom": {"C74": [-0.46, -1.85, -0.68], "C105": [0.01, 0.02, 2.06], "C67": [1.88, 0.52, -0.7], "C75": [-1.42, 1.35, -0.73], "Si88": [-2.09, -2.19, 0.0], "Si78": [0.82, -2.92, -0.01], "Si59": [-0.43, -1.73, -2.45], "Si120": [-1.65, -0.47, 2.51], "Si76": [2.12, 2.19, 0.01], "Si84": [-0.85, 2.93, 0.0], "Si109": [1.24, -1.2, 2.53], "Si106": [0.43, 1.69, 2.52], "Si81": [2.97, -0.76, 0.03], "Si89": [-2.99, 0.72, 0.01], "Si52": [1.69, 0.47, -2.53], "Si60": [-1.28, 1.22, -2.56], "C45": [0.0, -0.03, -3.2]}}, "change of HSE06's formation energy in a cell of twice the area, eV": 0.02, "higher_forms_without_the_electronic_search": {"r²SCAN": [{"eV_higher": 0.52, "net_spin_moment_mu_B": 0}, {"eV_higher": 1.96, "net_spin_moment_mu_B": 0, "new_bonds_angstrom": {"C67–C75": 1.61, "C74–C75": 1.6, "C75–C105": 1.61, "Si84–Si89": 2.55}, "broken_bonds_angstrom": {"Si60–C75": 3.8, "C75–Si84": 3.55, "C75–Si89": 3.73}}]}}, {"charge": "−3", "formation_energy_eV": {"HSE06": 14.56, "HISS": 15.9, "r²SCAN": 12.88}, "in_HSE06": {"net_spin_moment_mu_B": 1, "atoms": [{"atom": "C74", "bonds_angstrom": {"Si59": 1.772, "Si88": 1.775, "Si78": 1.785}, "bond_angles_degrees": [113.5, 114.2, 114.5], "iao_charge": -1.18, "iao_charge_in_the_clean_stack": -1.07}, {"atom": "C67", "bonds_angstrom": {"Si76": 1.774, "Si52": 1.776, "Si81": 1.787}, "bond_angles_degrees": [113.2, 114.7, 115.2], "iao_charge": -1.18, "iao_charge_in_the_clean_stack": -1.06}, {"atom": "C75", "bonds_angstrom": {"Si84": 1.833, "Si89": 1.837, "Si60": 1.84}, "bond_angles_degrees": [114.5, 115.6, 116.6], "iao_charge": -0.85, "iao_charge_in_the_clean_stack": -1.06}, {"atom": "C105", "bonds_angstrom": {"Si106": 1.777, "Si120": 1.779, "Si109": 1.784}, "bond_angles_degrees": [114.0, 114.3, 115.5], "iao_charge": -1.19, "iao_charge_in_the_clean_stack": -1.05}], "distances_across_the_defect_angstrom": {"C74–C67": 3.35, "C74–C75": 3.36, "C74–C105": 3.37, "C67–C75": 3.39, "C67–C105": 3.4, "C75–C105": 3.44}, "largest_move_of_a_host_atom_angstrom": {"within 5 Å": 0.22, "beyond": 0.09}, "hirshfeld_spins": {"C75": 0.55}, "hyperfine_couplings_MHz": [{"atom": "C75", "isotope": "C-13", "isotropic": 117.8, "principal_values": [57.3, 57.4, 238.8]}, {"atom": "Si60", "isotope": "Si-29", "isotropic": 33.9, "principal_values": [32.1, 33.6, 36.2]}, {"atom": "Si89", "isotope": "Si-29", "isotropic": 32.7, "principal_values": [31.7, 31.9, 34.4]}, {"atom": "Si84", "isotope": "Si-29", "isotropic": 32.4, "principal_values": [31.5, 31.5, 34.1]}], "localised_orbitals": [{"eV": 2.3, "spin": "up", "filling": 1.0, "share_on_the_near_atoms": 0.73, "largest_shares": {"C105": 0.25, "C67": 0.17, "C74": 0.16}}, {"eV": 2.39, "spin": "down", "filling": 1.0, "share_on_the_near_atoms": 0.72, "largest_shares": {"C105": 0.31, "C67": 0.14, "C74": 0.11}}, {"eV": 2.4, "spin": "up", "filling": 1.0, "share_on_the_near_atoms": 0.74, "largest_shares": {"C74": 0.24, "C67": 0.24, "C105": 0.1}}, {"eV": 2.51, "spin": "down", "filling": 1.0, "share_on_the_near_atoms": 0.76, "largest_shares": {"C74": 0.28, "C67": 0.25, "C105": 0.05}}, {"eV": 3.54, "spin": "down", "filling": 0.0, "share_on_the_near_atoms": 0.74, "largest_shares": {"C75": 0.48}}], "included_correction_for_periodic_images_eV": 0.66, "near_atoms_angstrom": {"C74": [-0.48, -1.87, -0.67], "C67": [1.86, 0.53, -0.7], "C105": [0.0, 0.01, 2.09], "C75": [-1.43, 1.36, -0.73], "Si59": [-0.43, -1.72, -2.44], "Si78": [0.82, -2.91, -0.01], "Si76": [2.13, 2.15, -0.02], "Si81": [2.94, -0.71, 0.0], "Si88": [-2.09, -2.2, 0.0], "Si52": [1.71, 0.48, -2.47], "Si84": [-0.83, 2.93, 0.0], "Si106": [0.43, 1.68, 2.51], "Si109": [1.24, -1.2, 2.52], "Si120": [-1.66, -0.48, 2.52], "Si89": [-2.98, 0.72, 0.01], "Si60": [-1.27, 1.22, -2.56], "C45": [0.01, -0.02, -3.2]}}, "change of HSE06's formation energy in a cell of twice the area, eV": 0.1}, {"charge": "−4", "formation_energy_eV": {"HSE06": 17.72, "HISS": 19.52, "r²SCAN": 15.67}, "in_HSE06": {"net_spin_moment_mu_B": 0, "atoms": [{"atom": "C74", "bonds_angstrom": {"Si59": 1.768, "Si78": 1.77, "Si88": 1.77}, "bond_angles_degrees": [114.2, 114.3, 115.4], "iao_charge": -1.19, "iao_charge_in_the_clean_stack": -1.07}, {"atom": "C67", "bonds_angstrom": {"Si76": 1.771, "Si52": 1.772, "Si81": 1.773}, "bond_angles_degrees": [114.4, 114.4, 116.0], "iao_charge": -1.19, "iao_charge_in_the_clean_stack": -1.06}, {"atom": "C75", "bonds_angstrom": {"Si84": 1.774, "Si60": 1.774, "Si89": 1.777}, "bond_angles_degrees": [114.0, 115.3, 116.3], "iao_charge": -1.19, "iao_charge_in_the_clean_stack": -1.06}, {"atom": "C105", "bonds_angstrom": {"Si106": 1.774, "Si109": 1.775, "Si120": 1.776}, "bond_angles_degrees": [115.5, 115.6, 115.8], "iao_charge": -1.19, "iao_charge_in_the_clean_stack": -1.05}], "distances_across_the_defect_angstrom": {"C74–C67": 3.37, "C74–C75": 3.39, "C74–C105": 3.41, "C67–C75": 3.42, "C67–C105": 3.44, "C75–C105": 3.48}, "largest_move_of_a_host_atom_angstrom": {"within 5 Å": 0.23, "beyond": 0.11}, "localised_orbitals": [{"eV": 1.56, "spin": "both", "filling": 1.0, "share_on_the_near_atoms": 0.67, "largest_shares": {"C105": 0.17, "C74": 0.12, "C67": 0.12, "C75": 0.12}}, {"eV": 2.69, "spin": "both", "filling": 1.0, "share_on_the_near_atoms": 0.7, "largest_shares": {"C105": 0.37, "C75": 0.07, "C67": 0.06, "C74": 0.06}}, {"eV": 2.84, "spin": "both", "filling": 1.0, "share_on_the_near_atoms": 0.77, "largest_shares": {"C67": 0.21, "C74": 0.19, "C75": 0.19}}, {"eV": 2.96, "spin": "both", "filling": 1.0, "share_on_the_near_atoms": 0.74, "largest_shares": {"C74": 0.2, "C75": 0.18, "C67": 0.17}}], "included_correction_for_periodic_images_eV": 1.2, "near_atoms_angstrom": {"C74": [-0.46, -1.89, -0.67], "C67": [1.89, 0.52, -0.71], "C75": [-1.43, 1.36, -0.74], "C105": [0.0, 0.0, 2.13], "Si59": [-0.42, -1.71, -2.43], "Si76": [2.11, 2.14, -0.03], "Si88": [-2.08, -2.18, -0.01], "Si84": [-0.87, 2.89, -0.04], "Si78": [0.82, -2.92, -0.02], "Si52": [1.7, 0.48, -2.47], "Si106": [0.43, 1.68, 2.49], "Si89": [-2.94, 0.76, -0.03], "Si81": [2.95, -0.72, -0.01], "Si120": [-1.67, -0.47, 2.5], "Si109": [1.25, -1.21, 2.51], "Si60": [-1.28, 1.23, -2.5], "C45": [0.01, -0.02, -3.2]}}, "change of HSE06's formation energy in a cell of twice the area, eV": 0.11}], "to_add_to_HSE06's_formation_energies_eV": {"with Si from 4H-SiC that is in equilibrium with the element C": -0.55}, "charges_tried_and_not_held": {"r²SCAN": {"+4": "a hole lay in the stack's own filled states, wholly or in part"}}, "agreement_of_the_functionals": {"formation_energies_of_one_sign": "7 of 7"}, "run_times": ["r²SCAN relaxation in our DFT code, 6 runs (282 to 283 atoms): 42 to 234 s each on 16 vCPUs (AMD EPYC).", "search of the defect's forms with the learned potential PET-MAD, 2 runs (282 atoms): 516 to 1,116 s each on 16 vCPUs (Intel Xeon).", "r²SCAN single point with a search for lower states in our DFT code (283 atoms): 96 s on 16 vCPUs (AMD EPYC).", "r²SCAN rough single points on the proposed forms in our DFT code, 6 runs (282 atoms): 32 to 226 s each on 16 vCPUs (AMD EPYC 9755, Intel Xeon, Intel Xeon 6975P-C).", "r²SCAN relaxation in our DFT code, 31 runs (282 atoms): 11 to 27 s each on one H100.", "relaxations with a learned potential, and not DFT, 14 runs (282 atoms): 4 to 23 s each on one shared H100.", "r²SCAN single point with a search for lower states in our DFT code, 7 runs (282 atoms): 13 to 29 s each on one H100.", "HSE06 relaxation in our DFT code (283 atoms): 272 s on 16 vCPUs (AMD EPYC).", "HSE06 single point with a search for lower states in our DFT code, 20 runs (282 to 283 atoms): 31 to 132 s each on one H100.", "HSE06 relaxation in our DFT code, 19 runs (282 to 565 atoms): 14 to 65 s each on one H100.", "HISS single point with a search for lower states in our DFT code, 7 runs (282 atoms): 46 to 109 s each on one H100.", "HISS single point with a search for lower states in our DFT code (283 atoms): 56 s on one H200.", "TASK single point with a search for lower states in our DFT code, 7 runs (282 atoms): 11 to 26 s each on one H100.", "TASK single point with a search for lower states in our DFT code (283 atoms): 86 s on 16 vCPUs (AMD EPYC).", "HSE06 relaxation in our DFT code (566 atoms): 36 s on one H200."]}